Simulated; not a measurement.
{"formula": "Mg4TiZn5", "space_group": "P4/mmm", "property": "optical response and colour of a metal", "method": {"name": "r²SCAN", "program": "dft", "known_error": "In our tests on 21 metals, its reflectance near 633 nm missed the measured one by 4 percentage points in the median, but by 19 to 28 in copper, TiN and AuAl₂, and in an earlier test by 38 in VN."}, "notes": ["The spectrum is that of independent particles, without local fields or spin–orbit coupling. The free electrons' damping isn't calculated, but taken as 0.1 eV. The transitions between bands are smeared by 0.1 eV, and their lifetimes, which would smooth peaks and dips, are left out.", "A reflectance is a flat surface's at normal incidence, and the colour is that of its mirror reflection in daylight. They and ε are means over polarisations. The film is free-standing and has that mean ε, and the sunlight is AM1.5G. The sphere is far smaller than the wavelength, and a value for a range is a mean over photon energy. The dip is the lowest clear local minimum from 390 to 750 nm, and its place is only rough.", "The lowest plasmon is taken as the first energy at which ε₁ rises through zero with an ε₂ under 2, or under 5 if that zero is sharp. The strongest peak of energy loss can lie far higher. Over 8 eV ε₁ often grazes zero, so the plasmon can be many eV wide, and another zero could have counted. Its energy hasn't been tested against measurement."], "structure": {"cell": {"a": 3.065, "c": 17.919}, "sites": [["Mg", "2g", 0, 0, 0.1934], ["Mg", "2g", 0, 0, 0.3968], ["Ti", "1a", 0, 0, 0], ["Zn", "1d", 0.5, 0.5, 0.5], ["Zn", "2h", 0.5, 0.5, 0.0924], ["Zn", "2h", 0.5, 0.5, 0.2946]], "relaxed_in": "r²SCAN", "starting_structure": "a calculated one from the Alexandria database"}, "values": {"unscreened_plasma_energy_of_free_electrons_eV": 5.54, "least_unscreened_plasma_energy_over_polarisations_eV": 4.94, "polarisation_of_plasmon_and_onset": "across c", "lowest_plasmon_eV": 12.82, "interband_onset_eV": null, "reflectance_percent": {"450 nm": 71, "550 nm": 76, "633 nm": 72, "650 nm": 72}, "permittivity_at_633_nm": {"ε1": -16, "ε2": 31}, "dip_in_reflectance": {"wavelength_nm": 420, "reflectance_percent": 66}, "interband_ε2": {"0.5 eV": 136, "0.75 eV": 75, "1 eV": 62, "1.25 eV": 47, "1.5 eV": 33, "2 eV": 31, "3 eV": 14, "5 eV": 2.9}, "plasmonic_quality_−ε1/ε2_at_633_nm": 0.52, "colour_CIELAB": {"L*": 89, "a*": -3, "b*": 4, "C*": 5}, "sunlight_absorbed_by_an_opaque_piece_percent": 24, "daylight_through_a_10_nm_film_percent": 14, "width_of_hyperbolic_range_eV": 0.0, "absorption_of_a_small_sphere_in_water_um2_per_um3": {"400 to 700 nm": 11, "700 to 1350 nm": 2.7}, "mean_interband_ε2_from_800_to_2500_nm": 65}, "ground_state": {"method": "r²SCAN", "program": "dft", "energy_above_hull_meV_per_atom": 63, "magnetic_order": "none"}, "notes_on_the_results": {"notes": ["The free electrons' plasma energy is 5.54 eV (5.8 across c and 4.9 along c). The plasmon is given for light polarised across c, where the crystal conducts best. With the transitions between bands, the lowest plasmon lies at 12.82 eV, where that polarisation's ε₁ rises through zero and ε₂, with the free electrons' part, is 0.37.", "For light polarised across c, the ε₂ of the transitions between bands is already over 1 at 0.3 eV, the lowest energy that is looked at, so no onset is given. A clear window, in which it stays under 1 just above the plasmon, is looked for only where the plasmon lies under 5 eV.", "At 633 nm, depending on the polarisation, it reflects 73% across c and 70% along c, a contrast of 4 points by the unrounded values.", "The absorption of a small sphere of it in water has no strong, clear peak between 0.5 and 5 eV, but rises to 116 μm² per μm³ by 5 eV. The sphere's plasmon needs ε₁ near −3.5 and a small ε₂."]}, "run_times": {"this_property": ["r²SCAN single point with independent-particle optics (10 atoms, 392 k-points, 114 bands, k·p interpolation between the k-points): 1.7 min on 4 vCPUs (AMD EPYC)."]}}